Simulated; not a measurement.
{"material": "amorphous SiO₂/largely crystalline HfO₂ with an oxide layer of 75% Ac and 25% Sr", "family": "dipole layers between amorphous silica and largely crystalline hafnia", "design": {"dopant": "Ac", "codopant": "Sr", "share": 25}, "added_cations_1e14_per_cm2": {"Ac": 5.44, "Sr": 1.81}, "method": "Learned potentials made this structure. NEP89 quenched the two films, and PET-MAD relaxed them, and then, with every mass set to 25 u, melted the middle of the stack at 5000 K, held it at 3200 K for 4.5 ps, cooled it to 1400 K in 9 ps and then to 100 K, and relaxed it. r²SCAN at 500 eV (PAW, Γ point, dipole correction) then relaxed it for up to 12 steps, towards 0.12 eV/Å. Atoms tagged 0 stayed where the potentials put them, and those tagged 2 moved as one body. The undoped stacks' and crystalline oxides' values were calculated beforehand in the DFT code, with the same PAW files. A threshold shift is the vacuum step of a blank, which is the same stack with a layer of HfO₂, less this stack's.", "check_against_measurements": "This method missed its check: for six elements, differences between mean shifts were 0.32 V off, where 0.25 was allowed and predicting no change gives 0.44. That supports a large change's direction, and not its size. The other quantities are unchecked. No measured shift was compared for Ac. Measured with Sr alone, in other stacks: the most negative of five caps of unknown dose (Kirsch et al., Applied Physics Letters, 2008), whose shifts were 0.25 to 0.6 V in size (Sivasubramani et al., VLSI Symposium 2007).", "limits": "There is no silicon channel, gate metal or fixed charge, and the layer was put at the interface by hand. The potentials have no explicit long-range electrostatics. PET-MAD's energies favour large dipoles more than r²SCAN's do, so it probably exaggerates differences between layers. The slab's free faces can set its gap. The melt's height is fixed by an assumed volume for each oxide, which the added thickness mostly repeats.", "note": "This is one small glass. Its step scatters from glass to glass by 0.6 to 1.2 V, depending on the layer, so only the mean of many is a prediction. A state's shares are as the DFT code divides it among the atoms, and another division would give other shares.", "zero_of_the_shifts": "The blank only adds HfO₂ to HfO₂, which should shift nothing, yet its vacuum step lies 0.26 ± 0.05 V from that of the stack with no layer, for an unknown cause. So the zero of these shifts is unsure by about that much, and those from the blank were mostly more negative than the measured ones.", "threshold_shift_of_all_cells_V": {"mean": -0.721, "standard_error": 0.079, "cells": 128, "mean_from_the_stack_with_no_layer": -0.456}, "r2SCAN": {"vacuum_step_hafnia_less_silica_eV": -0.571, "slab_gap_eV": 4.049, "highest_filled_state_shares": {"Si": 0.01, "O": 0.88, "Hf": 0.0, "Ac": 0.11, "Sr": 0.0}, "lowest_empty_state_shares": {"Si": 0.1, "O": 0.63, "Hf": 0.12, "Ac": 0.12, "Sr": 0.02}, "threshold_shift_V": -0.05, "largest_force_left_eV_per_angstrom": 0.06, "dopants": {"Ac": {"effective_coordination_number": 5.76, "oxygen_bond_angstrom": 2.533, "share_of_its_oxygens_on_Si": 0.5, "share_of_its_oxygens_on_Hf": 0.5}, "Sr": {"effective_coordination_number": 5.95, "oxygen_bond_angstrom": 2.597, "share_of_its_oxygens_on_Si": 0.86, "share_of_its_oxygens_on_Hf": 0.29}}, "Si_O_Si_bridges": 40, "oxygens_on_one_Si": 16, "O_O_bonds": 0}, "structure_from_the_learned_potentials": {"cell_angstrom": [10.5, 10.5, 30.0], "elements": "Si O O Si Si O O O O Si O O O Si O Si O Si O O O O Si O Si Si Si Si O O Si O O O Si Si Si Si O O O O Si O O O Si O O O O O O O O Si O O O O O O O O O Si O Si O Si O Si O O O Hf O O Hf O Hf Hf Hf O O Hf Hf O Hf O O O Hf O Hf O O O O O Hf Hf O O Hf O Hf O O O O O O Hf Hf O O Hf O O O O O Hf O Hf O O O Hf O Hf O O O Hf Hf O O Hf O O O O Ac O O O Ac Ac O O Ac O Sr Ac O O O Sr O O Ac", "tags": "0111101011101010110111000111001100110100100001010011111111011110001000012122112121212112222112111121222122111121111221221211222222122112121121211111111111111111111", "positions_angstrom": [[6.169, 8.598, 8.677], [2.107, 10.114, 10.97], [9.75, 3.142, 10.044], [0.896, 9.014, 11.334], [7.451, 2.033, 17.012], [3.147, 6.063, 6.918], [3.431, 5.669, 10.927], [7.966, 6.501, 6.174], [5.687, 8.117, 10.153], [7.24, 8.045, 14.146], [9.482, 2.46, 12.552], [3.481, 0.656, 8.338], [7.308, 3.859, 19.294], [1.668, 5.991, 7.608], [6.817, 8.524, 12.628], [1.436, 3.488, 6.309], [5.619, 9.504, 17.054], [4.482, 1.331, 13.933], [7.749, 8.847, 8.868], [2.165, 8.72, 14.429], [4.771, 0.594, 10.435], [1.655, 7.598, 11.528], [9.06, 3.06, 6.654], [9.16, 4.525, 7.299], [2.323, 1.757, 8.525], [8.728, 2.4, 11.14], [6.334, 3.22, 12.634], [1.897, 6.222, 10.678], [2.502, 4.258, 5.296], [5.231, 5.897, 5.518], [8.911, 7.936, 9.567], [7.171, 4.061, 13.705], [0.892, 1.212, 9.047], [1.892, 6.64, 9.088], [6.647, 7.55, 11.334], [0.844, 9.671, 14.366], [6.396, 6.218, 6.662], [6.085, 10.191, 15.694], [6.425, 4.864, 7.599], [9.197, 1.808, 7.688], [0.244, 9.48, 12.779], [5.918, 7.503, 7.518], [6.14, 3.351, 7.022], [2.119, 2.193, 6.973], [5.834, 2.175, 8.092], [2.732, 2.764, 9.709], [3.899, 4.96, 5.945], [3.895, 2.399, 14.95], [10.445, 3.09, 5.714], [4.702, 3.563, 6.273], [1.088, 3.787, 14.035], [3.472, 1.043, 12.666], [0.897, 5.14, 11.312], [9.175, 1.193, 20.163], [5.92, 1.759, 13.259], [3.686, 10.387, 11.456], [7.206, 2.93, 11.279], [8.887, 0.971, 10.295], [7.493, 2.953, 6.14], [4.868, 3.937, 12.343], [8.155, 7.211, 10.834], [10.212, 8.754, 10.195], [4.131, 9.064, 12.276], [9.209, 6.753, 8.506], [0.376, 6.528, 6.687], [5.028, 0.92, 8.756], [5.862, 7.513, 14.857], [9.854, 1.72, 9.17], [5.696, 10.062, 8.256], [9.309, 6.097, 7.057], [1.32, 4.409, 7.669], [4.507, 5.518, 12.099], [7.466, 10.246, 22.886], [6.62, 1.19, 15.859], [2.212, 2.51, 24.652], [5.716, 3.882, 23.177], [3.906, 6.268, 18.853], [7.392, 9.489, 14.974], [3.968, 6.465, 24.28], [9.001, 6.523, 20.006], [2.216, 3.88, 23.179], [5.691, 10.244, 19.332], [9.215, 9.132, 23.179], [5.631, 8.986, 21.026], [5.719, 5.32, 24.703], [7.581, 2.376, 20.595], [2.285, 10.218, 19.455], [7.464, 7.72, 22.695], [0.468, 6.467, 24.28], [0.463, 7.719, 22.695], [9.216, 7.762, 24.653], [5.839, 1.175, 20.724], [4.002, 8.088, 14.027], [5.718, 0.07, 24.702], [2.203, 4.854, 19.166], [4.049, 8.78, 18.982], [9.293, 8.834, 21.017], [9.287, 3.543, 21.077], [2.213, 7.76, 24.655], [7.254, 8.887, 18.984], [2.215, 9.131, 23.181], [7.468, 6.467, 24.279], [3.961, 7.719, 22.696], [7.14, 3.558, 16.748], [0.466, 1.218, 24.277], [0.466, 10.245, 22.889], [0.441, 2.289, 20.48], [6.175, 5.995, 17.606], [2.234, 3.62, 20.944], [0.604, 3.533, 18.879], [0.462, 2.468, 22.693], [3.95, 0.834, 19.011], [0.817, 8.762, 18.861], [0.408, 7.47, 20.412], [7.554, 7.748, 20.61], [9.216, 0.07, 24.703], [3.959, 2.468, 22.694], [5.582, 4.866, 19.346], [0.468, 4.996, 22.89], [2.217, 0.069, 24.703], [2.182, 1.097, 20.893], [5.713, 2.512, 24.648], [2.28, 8.868, 21.02], [3.898, 7.481, 20.634], [2.219, 5.319, 24.704], [3.966, 1.218, 24.278], [9.213, 2.512, 24.649], [3.966, 4.995, 22.889], [5.714, 7.761, 24.651], [9.216, 3.882, 23.177], [5.556, 3.688, 21.084], [7.467, 1.218, 24.276], [3.965, 10.244, 22.889], [7.064, 1.238, 18.412], [10.038, 5.354, 15.946], [5.715, 9.132, 23.178], [3.958, 2.281, 20.595], [7.462, 2.471, 22.692], [2.18, 6.341, 20.718], [4.935, 7.539, 17.504], [9.217, 5.32, 24.703], [0.918, 0.928, 18.656], [7.467, 4.997, 22.887], [3.656, 7.357, 16.081], [1.214, 6.974, 16.476], [4.806, 10.307, 14.645], [8.474, 7.091, 14.166], [0.975, 0.771, 14.555], [1.605, 2.893, 11.805], [1.63, 2.773, 16.04], [3.889, 6.176, 13.452], [9.03, 1.702, 16.695], [9.531, 5.028, 13.664], [3.996, 3.63, 19.015], [5.498, 4.716, 15.464], [9.392, 10.2, 18.255], [2.314, 4.802, 17.06], [0.688, 6.216, 18.703], [10.367, 9.134, 15.542], [8.922, 0.871, 14.332], [5.831, 6.47, 20.536], [5.959, 6.173, 11.822], [9.134, 4.85, 18.156]]}, "structure_after_r2SCAN": {"cell_angstrom": [10.5, 10.5, 30.0], "elements": "Si O O Si Si O O O O Si O O O Si O Si O Si O O O O Si O Si Si Si Si O O Si O O O Si Si Si Si O O O O Si O O O Si O O O O O O O O Si O O O O O O O O O Si O Si O Si O Si O O O Hf O O Hf O Hf Hf Hf O O Hf Hf O Hf O O O Hf O Hf O O O O O Hf Hf O O Hf O Hf O O O O O O Hf Hf O O Hf O O O O O Hf O Hf O O O Hf O Hf O O O Hf Hf O O Hf O O O O Ac O O O Ac Ac O O Ac O Sr Ac O O O Sr O O Ac", "tags": "0111101011101010110111000111001100110100100001010011111111011110001000012122112121212112222112111121222122111121111221221211222222122112121121211111111111111111111", "positions_angstrom": [[6.169, 8.598, 8.677], [2.187, 10.183, 10.878], [9.751, 3.203, 9.904], [0.978, 9.081, 11.247], [7.983, 2.272, 16.675], [3.147, 6.063, 6.918], [3.217, 5.523, 11.055], [7.966, 6.501, 6.174], [5.675, 8.13, 10.131], [7.474, 8.048, 14.086], [9.514, 2.652, 12.447], [3.481, 0.656, 8.338], [7.838, 4.022, 18.983], [1.668, 5.991, 7.608], [6.552, 8.121, 12.699], [1.436, 3.488, 6.309], [6.171, 9.788, 16.804], [4.658, 1.442, 13.797], [7.749, 8.847, 8.868], [2.499, 8.889, 14.177], [4.846, 0.697, 10.399], [1.718, 7.668, 11.465], [9.06, 3.06, 6.654], [9.16, 4.525, 7.299], [2.323, 1.757, 8.525], [8.742, 2.561, 11.052], [6.369, 3.364, 12.513], [1.781, 6.242, 10.682], [2.502, 4.258, 5.296], [5.231, 5.897, 5.518], [8.925, 7.955, 9.565], [7.12, 4.313, 13.54], [0.892, 1.212, 9.047], [1.892, 6.64, 9.088], [6.593, 7.388, 11.237], [1.204, 9.866, 14.176], [6.396, 6.218, 6.662], [6.5, 10.437, 15.398], [6.425, 4.864, 7.599], [9.197, 1.808, 7.688], [0.377, 9.587, 12.692], [5.918, 7.503, 7.518], [6.14, 3.351, 7.022], [2.119, 2.193, 6.973], [5.834, 2.175, 8.092], [2.799, 2.812, 9.615], [3.899, 4.96, 5.945], [4.139, 2.469, 14.885], [10.445, 3.09, 5.714], [4.702, 3.563, 6.273], [1.329, 3.934, 13.805], [3.592, 1.123, 12.592], [0.657, 5.267, 11.249], [9.827, 1.474, 19.838], [6.074, 1.858, 13.084], [3.755, 10.471, 11.392], [7.237, 3.127, 11.133], [8.892, 1.044, 10.332], [7.493, 2.953, 6.14], [4.81, 3.899, 12.276], [8.159, 7.264, 10.848], [10.24, 8.789, 10.151], [4.264, 9.163, 12.137], [9.209, 6.753, 8.506], [0.376, 6.528, 6.687], [5.028, 0.92, 8.756], [6.25, 7.615, 15.068], [9.854, 1.72, 9.17], [5.696, 10.062, 8.256], [9.309, 6.097, 7.057], [1.32, 4.409, 7.669], [4.501, 5.478, 12.011], [8.081, 10.553, 22.545], [7.162, 1.387, 15.515], [2.828, 2.817, 24.311], [6.332, 4.188, 22.836], [4.518, 6.516, 18.548], [7.643, 9.641, 14.52], [4.583, 6.772, 23.938], [9.608, 6.818, 19.751], [2.831, 4.187, 22.838], [6.303, 10.505, 18.99], [9.83, 9.439, 22.838], [6.272, 9.295, 20.703], [6.334, 5.627, 24.362], [8.204, 2.6, 20.278], [2.895, 10.499, 19.091], [8.08, 8.027, 22.354], [1.083, 6.774, 23.938], [1.078, 8.026, 22.354], [9.831, 8.068, 24.311], [6.45, 1.467, 20.382], [4.411, 8.249, 13.913], [6.333, 0.377, 24.361], [2.81, 5.137, 18.811], [4.672, 9.043, 18.673], [9.893, 9.144, 20.682], [9.902, 3.841, 20.722], [2.828, 8.067, 24.313], [7.868, 9.137, 18.634], [2.83, 9.438, 22.84], [8.083, 6.773, 23.937], [4.576, 8.026, 22.355], [7.559, 3.768, 16.444], [1.081, 1.524, 23.936], [1.081, 10.551, 22.548], [1.052, 2.592, 20.136], [6.845, 6.273, 17.442], [2.846, 3.919, 20.598], [1.206, 3.798, 18.518], [1.077, 2.775, 22.352], [4.569, 1.101, 18.694], [1.426, 9.016, 18.539], [1.022, 7.755, 20.097], [8.148, 8.044, 20.287], [9.831, 0.377, 24.362], [4.575, 2.775, 22.352], [6.18, 5.158, 19.078], [1.083, 5.303, 22.548], [2.832, 0.376, 24.362], [2.767, 1.388, 20.523], [6.328, 2.818, 24.307], [2.889, 9.176, 20.691], [4.499, 7.763, 20.304], [2.834, 5.625, 24.363], [4.582, 1.524, 23.936], [9.828, 2.818, 24.307], [4.582, 5.302, 22.548], [6.329, 8.068, 24.31], [9.832, 4.189, 22.836], [6.134, 3.981, 20.785], [8.082, 1.525, 23.934], [4.58, 10.551, 22.548], [7.684, 1.437, 18.068], [10.56, 5.434, 15.764], [6.331, 9.439, 22.837], [4.576, 2.56, 20.245], [8.077, 2.778, 22.351], [2.792, 6.636, 20.397], [5.545, 7.784, 17.167], [9.832, 5.627, 24.362], [1.559, 1.192, 18.212], [8.082, 5.304, 22.546], [4.014, 7.765, 15.94], [1.661, 7.202, 16.169], [5.11, 10.449, 14.495], [8.811, 7.278, 13.979], [1.32, 0.97, 14.213], [1.73, 2.95, 11.759], [1.792, 3.01, 15.936], [4.238, 6.324, 13.371], [9.568, 1.999, 16.326], [9.678, 5.082, 13.544], [4.632, 3.894, 18.672], [5.485, 4.612, 15.519], [9.983, 10.429, 17.927], [2.979, 5.028, 16.727], [1.264, 6.459, 18.422], [10.764, 9.418, 15.429], [9.31, 0.918, 14.062], [6.425, 6.765, 20.281], [5.902, 5.948, 11.352], [9.613, 5.15, 17.944]]}, "run_times": ["melt and quench of 2 cells with the learned potential PET-MAD, 64 runs (163 atoms): 2,123 to 6,211 s each on 4 vCPUs (AMD EPYC, Intel Xeon).", "r²SCAN relaxation, 128 runs (163 atoms): 343 to 2,501 s each on 16 vCPUs (AMD EPYC, Intel Xeon).", "HSE06 single point, 4 runs (163 atoms): 776 to 2,224 s each on 16 vCPUs (AMD EPYC, Intel Xeon)."]}